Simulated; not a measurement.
{"material": "amorphous Hf₄₆La₃₉Ta₁₅ oxide", "nominal_atomic_percent": {"Hf": 15.97, "La": 13.54, "O": 65.28, "Ta": 5.21}, "how_its_cells_were_made": "The learned potential PET-MAD-S 1.6 cooled 6 melts of about 99 atoms (starting temperature 4000 to 4500 K) at 88 to 99 K/ps, with its pressure corrected to DFT's, to 45% of their starting temperature, and then to 300 K in a few ps. VASP, in r²SCAN+rVV10 without spin, then relaxed each glass's atoms and volume at 0 K. Springs kept the hot anions from pairing. So fast a quench leaves more disorder than a real glass has, and the composition may really crystallise or unmix.", "cell": "Number 2 of 6. One cell's values scatter about the glass's.", "atoms_in_the_cell": {"Hf": 16, "La": 13, "O": 64, "Ta": 5}, "structure": {"method": "A learned potential's quench, last relaxed in r²SCAN+rVV10 by our DFT code.", "cubic_cell_side_angstrom": 10.985, "positions_angstrom": {"Hf": [[8.45, 9.19, 6.31], [6.83, 9.23, 3.7], [0.06, 10.13, 3.8], [3.6, 9.13, 8.2], [5.38, 3.65, 8.58], [5.44, 0.39, 9.71], [6.34, 8.86, 0.5], [3.8, 3.99, 5.59], [1.46, 7.5, 2.2], [3.51, 9.17, 4.23], [10.85, 10.54, 7.66], [3.78, 6.78, 10.54], [2.42, 5.27, 8.27], [2.71, 9.79, 0.71], [0.66, 7.85, 9.54], [1.25, 1.69, 1.68]], "La": [[5.9, 7.04, 6.39], [8.93, 1.61, 3.78], [5.06, 6.15, 2.65], [5.46, 1.23, 2.36], [1.28, 7.62, 5.91], [8.92, 6.4, 3.27], [8.51, 2.04, 8.75], [2.03, 1.85, 9.11], [9.45, 10.48, 0.06], [7.84, 6.42, 9.55], [5.44, 0.8, 6.15], [10.77, 4.64, 10.7], [10.21, 4.56, 6.86]], "O": [[8.07, 8.63, 10.78], [5.2, 7.96, 4.13], [5.42, 9.32, 9.43], [6.85, 3.62, 10.12], [6.59, 1.95, 4.41], [8.02, 5.42, 5.74], [1.0, 3.18, 5.32], [8.57, 2.88, 6.01], [8.87, 10.92, 7.31], [6.12, 5.39, 8.08], [2.81, 5.58, 6.28], [5.73, 6.92, 0.02], [3.39, 5.38, 1.18], [1.66, 0.41, 0.16], [1.83, 10.1, 5.09], [9.14, 4.45, 8.77], [5.53, 3.73, 1.43], [7.35, 0.38, 10.27], [10.12, 6.74, 10.11], [9.23, 2.78, 0.07], [4.91, 10.54, 3.89], [7.61, 1.92, 1.84], [6.6, 9.81, 5.78], [10.33, 9.35, 9.2], [3.31, 2.18, 1.84], [7.79, 7.82, 7.57], [10.89, 8.13, 3.36], [10.63, 1.01, 9.12], [8.49, 5.24, 0.98], [2.8, 8.66, 10.04], [3.81, 7.02, 8.43], [6.85, 10.22, 1.95], [2.07, 9.59, 2.62], [3.96, 4.72, 9.82], [0.06, 3.1, 2.69], [1.81, 6.16, 10.14], [0.82, 8.56, 0.57], [3.48, 1.95, 5.32], [7.77, 4.19, 3.35], [10.93, 5.61, 4.76], [0.96, 3.89, 8.56], [3.84, 8.77, 6.23], [1.74, 0.99, 3.44], [1.75, 3.2, 0.25], [6.96, 7.68, 2.26], [1.55, 9.12, 7.9], [10.46, 9.13, 6.05], [0.72, 6.47, 7.8], [1.43, 0.83, 7.14], [4.58, 10.61, 0.55], [2.6, 7.31, 3.87], [3.92, 0.16, 8.26], [2.84, 4.37, 3.74], [3.53, 7.91, 1.36], [10.59, 0.32, 2.14], [3.48, 3.51, 7.66], [4.38, 2.24, 10.22], [5.66, 3.32, 6.44], [0.59, 5.65, 2.16], [8.81, 10.21, 4.05], [10.73, 0.75, 5.11], [6.17, 1.69, 8.27], [5.39, 5.07, 4.76], [7.95, 7.83, 4.76]], "Ta": [[3.75, 3.58, 0.6], [1.61, 1.32, 5.31], [0.98, 4.45, 3.68], [7.12, 3.89, 5.16], [7.66, 3.54, 0.86]]}}, "density": {"method": "The volume that VASP's r²SCAN+rVV10 gave after the learned potential's quench.", "known_error": "It was 4% from the measured density (root mean square) in 45 oxide glasses and dense films.", "g_per_cm3": 8.26}, "thermal_conductivity": {"method": "Calculated by the harmonic theory of Allen and Feldman, in r²SCAN+rVV10 without spin, by our plane-wave PAW DFT code. That relaxed the cell's atoms again at its volume, to 0.003 eV/Å, and found its force constants by perturbation theory, at 500 eV and Γ. They were interpolated to 4×4×4 wavevectors, with the long-ranged forces of the Born charges. A mode's diffusivity sums its couplings to the others by the heat flux, and we gave that sum's delta function a Gaussian's standard deviation of 1 meV, which is four spacings of the lower half of the modes. The modes have Bose–Einstein statistics, and the structure is frozen at every temperature. Anharmonicity, the long free paths of sound waves, any electrons' heat and a film's interfaces are left out.", "known_error": "It usually reads low, and it failed its check on films. For about 55 bulk oxide glasses at room temperature, it gave a median 0.8 of the measured value, and 0.65 to 1.1 for eight in ten. About a quarter of those were measured as diffusivities, which we multiplied by our own heat capacities. For 19 oxide and nitride films the median was 0.8 too, but that range was 0.5 to 1.6, and it predicted the changes between one laboratory's films no better than assuming none. In–Zn and In–Ga–Zn oxides read 0.45 to 0.75, and no oxide of Hf or Zr could be checked. Other temperatures are nearly unchecked, and the cold values can be much lower still, as Si₃N₄'s was at 100 K.", "at_300_k_w_per_m_k": 0.784, "along_x_y_and_z_at_300_k_w_per_m_k": [0.747, 0.788, 0.818], "by_temperature_w_per_m_k": {"100 K": 0.411, "150 K": 0.552, "200 K": 0.657, "250 K": 0.732, "300 K": 0.784, "400 K": 0.849, "500 K": 0.885, "600 K": 0.906}}, "dielectric_response": {"method": "Perturbation theory in r²SCAN+rVV10 by our DFT code, on a shifted 2×2×2 mesh, with the ions' part from the harmonic modes at Γ. One soft mode can dominate that part in a cell.", "known_error": "These weren't themselves checked against measurements. In 356 oxide cells both constants were a median 2% above those of a method in VASP, whose static constant erred by about 25% against measured oxides. That one was 1.6 to 1.8 times too high for five of nine films with much La or Zr, and only 0.4 to 0.6 of the four highest measured constants, those of Nb₂O₅, SrTa₂O₆, LaLuO₃ and a bismuth borate.", "electronic_dielectric_constant": 4.4, "static_dielectric_constant": 28.4, "mean_born_charges_e": {"Hf": 4.85, "La": 4.3, "O": -2.54, "Ta": 5.73}}, "run_times": ["r²SCAN+rVV10 relaxation, perturbation theory with a field and Allen–Feldman sums in our DFT code (98 atoms): 840 s on 16 vCPUs (AMD EPYC)."]}